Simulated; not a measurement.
{"title": "HF adding across the Zr–O back bond of (*O)₂ZrF₂, on α-cristobalite SiO₂(101) with 4.9 single silanols per nm² (after 1 HF)", "sort": "addition across a back bond", "process": "chemical etching, by neutral molecules or atoms in a vacuum, with no ions, light or solvent", "equation": "(*O)₂ZrF₂ + HF(g) → (*O)ZrF₃···*OH", "notation": "A star marks an atom that is bound to the rest of the solid, a dot a dangling bond, and (g) one molecule or atom in the gas.", "surface": "α-cristobalite SiO₂(101) with 4.9 single silanols per nm². Zr took the place of the reacting Si atom. On the reacting Zr atom, F took the place of OH. The surface had already been through (*O)₃ZrF + HF(g) → (*O)₂ZrF₂···*OH. Each earlier step gave the lowest such product that a search found, whatever its barrier. The reacting atom also has a dative bond to *OH, which the step's equation leaves out.", "molecules": ["HF, hydrogen fluoride"], "series": [{"series": "A molecule breaks one of a surface atom's bonds (the proton's relay: none; the surface: α-cristobalite SiO₂(101) with 4.9 single silanols per nm²; the site: 1; the bond: to *O (a back bond); the atom's end groups: F₂; the atom's bonds to the solid: 2; the earlier steps: 1 × HF; the reacting element: Zr)", "what_changes": "the etchant", "here": "HF"}, {"series": "A molecule breaks one of a surface atom's bonds (the etchant: HF; the surface: α-cristobalite SiO₂(101) with 4.9 single silanols per nm²; the site: 1; the bond: to *O (a back bond); the atom's end groups: F₂; the atom's bonds to the solid: 2; the earlier steps: 1 × HF; the reacting element: Zr)", "what_changes": "the proton's relay", "here": "none"}, {"series": "A molecule breaks one of a surface atom's bonds (the etchant: HF; the proton's relay: none; the surface: α-cristobalite SiO₂(101) with 4.9 single silanols per nm²; the site: 1; the bond: to *O (a back bond); the atom's end groups: F₂; the atom's bonds to the solid: 2; the earlier steps: 1 × HF)", "what_changes": "the reacting element", "here": "Zr"}, {"series": "A molecule breaks one of a surface atom's bonds (the etchant: HF; the proton's relay: none; the surface: α-cristobalite SiO₂(101) with 4.9 single silanols per nm²; the site: 1; the atom's end groups at first: F; the reacting element: Zr; the kind of bond: one to the solid; the earlier steps' gas: HF)", "what_changes": "the number of earlier steps on that atom", "here": "1, (*O)₂ZrF₂, bond to *O (a back bond)"}], "method": {"slab": "The slab was cut from the bulk crystal, with two sheets of tetrahedra. Its lowest layers are held at the bulk's places, and their cut bonds are capped with H. Its top was annealed with the learned potential PET-MAD-S 1.6, and r²SCAN+rVV10 then chose among several forms. For this record DFT relaxed all but the 40 held atoms of the slab's 113 (ZrSi₃₁H₁₆O₆₃F₂), in a periodic cell of 12.86 by 12.86 Å at 99° (1.63 nm²) that is 22.5 Å high.", "dft": "Plane-wave PAW DFT, with a cutoff of 570 eV (around which the plane waves fade out), the Γ point alone, Gaussian smearing of 0.01 eV and a dipole correction. Each gas is one molecule in a box, at the same cutoff. Structures were converged on r²SCAN+rVV10's own forces, to 0.03 eV/Å unless a doubt says otherwise, by our optimiser, in which a learned potential only chooses the next point. Each energy is then a single point with a search for lower electronic states, magnetic ones included. The values in HSE06-D3(BJ), rev-vdW-DF2, RPBE and ωB97M-V are such single points on r²SCAN+rVV10's structures, and not those methods' own minima or saddles. RPBE has no dispersion term, so can put a state that dispersion binds, as it does a large adsorbed molecule, far too high.", "search": "Paths were searched with the potential PET-MAD (PET-MAD-S 1.6, learned from r²SCAN without spin), with D3(BJ) added. From 2 choices of reacting atoms it relaxed 166 poses with the bonds half made, tried to climb from 16 of them to saddles, and drove the bonds from 16 other starts, and found 31 paths, repeats included. 5 of the lowest paths were then tried in DFT. The record gives one that runs downhill from the gas if there is one, and otherwise the lowest, preferring those without side reactions. Each saddle has a negative curvature in DFT, and was followed down on both sides. A lower path, or another reaction altogether, may exist. Any barrier between the gas and the path's start wasn't searched for in DFT. Beside those counts, a second search from 27 new starts, with another learned potential, offered DFT two further paths. The path that is given came from it. The lowest product was also sought by a second search, from new starts.", "zero_point_terms": "They are harmonic, from the vibrations of 10 atoms at and around the reacting bonds, with all the others held.", "warnings": "The optimiser's points go through the program's interface for dynamics, which can warn of a trajectory's energy whenever the search jumps to an unrelated structure. A real change of electronic state at a given structure shows against its single point, and is then listed as a doubt."}, "known_errors": ["Where 17 saddles from the same search were set against experiments, mostly for small molecules on silicon and metals, r²SCAN+rVV10's energy from the gas was off by 0.38 eV on average (70% of their mean size), and too low in 16. Against seven measured activation energies of eliminations from silanes, halodisilanes and germanes in the gas, r²SCAN+rVV10 with zero-point terms was off by 0.18 eV on average (8%), and missed our mark on the changes between like reactions (0.28 eV off, or about 100% of their mean size). On those molecules ωB97M-V (7%) and CCSD(T) (5%) met our marks. The highest step of one atom's removal didn't predict the measured activation energies of eight whole etches of Si and SiO₂, and missed our mark. Three of those, all by halogens or their atoms, had a stage for which no path to a stable product was found, and the other five were off by 0.8 eV on average (about 80%).", "In a random 44 steps with a whole barrier, a harder search from another seed moved that by a mean 0.04 eV (3%), and lowered no highest saddle by over 0.05 eV, but in two it found only a barrier 0.3 or 0.5 eV (5 or 48%) higher. Of eight with a partial or stray path, it lowered one by 1.05 eV (75% of those barriers' mean). Of 11 with no barrier, it gave a saddle in one. ", "Energies are electronic ones, extrapolated to no smearing, with no zero-point, thermal or entropy terms and no spin–orbit coupling. They hold for this slab and coverage, and the slab's size wasn't varied for this case.", "A surface that earlier steps prepared may not be in its lowest form. "], "reacting_bonds": {"mechanism_searched": "The reacting Zr atom gains F, and its O gains H. The learned potential found no product in which those two stay apart, so they may keep a dative bond (···).", "site_and_mechanism": "directly", "bonds_to_form": ["Zr81–F114", "O85–H115"], "bonds_to_break": ["F114–H115"], "bonds_free_to_break_or_stay": ["Zr81–O85"]}, "outcome": "One saddle was found on the path.", "values": [{"quantity": "barrier", "definition": "The energy of the saddle less that of the adsorbed complex. The path itself starts 0.16 eV above the latter, and no barrier between those two was calculated.", "eV": {"r²SCAN+rVV10": 0.23, "HSE06-D3(BJ)": 0.21, "rev-vdW-DF2": 0.21, "RPBE": 0.11, "ωB97M-V": 0.25}, "agreement": "The slab's 4 methods with dispersion span 0.04 eV, or 17% of r²SCAN+rVV10's value.", "zero_point_term_to_add_eV": {"r²SCAN+rVV10": -0.07}}, {"quantity": "saddle's energy from the gas", "definition": "The energy of the saddle less that of the reactants apart. It's negative where the saddle lies below the gas's level.", "eV": {"r²SCAN+rVV10": -0.5, "HSE06-D3(BJ)": -0.34, "rev-vdW-DF2": -0.38, "RPBE": -0.02, "ωB97M-V": -0.36}, "agreement": "The slab's 4 methods with dispersion agree on the sign, and span 0.16 eV, or 32% of r²SCAN+rVV10's value.", "zero_point_term_to_add_eV": {"r²SCAN+rVV10": 0.01}}, {"quantity": "reverse barrier", "definition": "The energy of the saddle less that of the path's end.", "eV": {"r²SCAN+rVV10": 0.3, "HSE06-D3(BJ)": 0.3, "rev-vdW-DF2": 0.27, "RPBE": 0.31, "ωB97M-V": 0.37}, "agreement": "The slab's 4 methods with dispersion span 0.10 eV, or 33% of r²SCAN+rVV10's value.", "zero_point_term_to_add_eV": {"r²SCAN+rVV10": -0.1}}, {"quantity": "adsorption energy", "definition": "The energy of the adsorbed complex less that of the reactants apart. It's negative where the gas binds, before it reacts. Only places near the reacting sites were searched.", "eV": {"HSE06-D3(BJ)": -0.55, "rev-vdW-DF2": -0.6, "RPBE": -0.14, "ωB97M-V": -0.62}, "zero_point_term_to_add_eV": {"r²SCAN+rVV10": 0.08}}, {"quantity": "reaction energy", "definition": "The energy of the path's end less that of the reactants apart. It's negative where the step releases energy. The product is the minimum in which this path ends, and may not be the lowest.", "eV": {"r²SCAN+rVV10": -0.8, "HSE06-D3(BJ)": -0.64, "rev-vdW-DF2": -0.65, "RPBE": -0.33}, "zero_point_term_to_add_eV": {"r²SCAN+rVV10": 0.1}}, {"quantity": "reaction energy to the lowest product found", "definition": "The same equation's energy, to the lowest product of a separate search over sites and conformers, which a learned potential proposed and DFT relaxed. No path to that product was calculated. This case's series take this value. Its route or site: directly. In it O78 is bonded to H115, Si54 and Zr81; Zr81 is bonded to F111, F114, O85, F112, O57 and O78; F114 is bonded to Zr81; H115 is bonded to O78.", "eV": {"r²SCAN+rVV10": -0.89, "rev-vdW-DF2": -0.77, "RPBE": -0.47, "ωB97M-V": -0.83}}], "rate_constants": {"about": "log₁₀ of rates in s⁻¹ over one saddle at one site, by harmonic transition-state theory. Each takes its method's energies, and r²SCAN+rVV10's quantum vibrations of the atoms that the zero-point terms cover, with those under 50 cm⁻¹ raised to that. The spread is that of the methods with dispersion. It isn't the whole error, since tunnelling, other paths, anharmonic motion and the other atoms' entropy are left out. None is given where a barrier is too low for the theory, or from a molecule that the method binds by under 3kT. They haven't been checked against measurements, and aren't rates of growth or etching.", "tables": [{"of": "From the gas over the saddle. It's for a free site and an ideal gas at 1 Torr, and holds while adsorbed molecules mostly desorb again. None is given where they would mostly fill the site.", "rates": [{"celsius": 600, "log10_per_second": {"r²SCAN+rVV10": null, "HSE06-D3(BJ)": 4.6, "rev-vdW-DF2": 4.8, "RPBE": 2.7, "ωB97M-V": 4.7}}]}, {"of": "From the adsorbed complex over the saddle. The molecule can desorb instead, so this doesn't rank gases by how readily they react.", "rates": [{"celsius": 25, "log10_per_second": {"r²SCAN+rVV10": 10.3, "HSE06-D3(BJ)": 10.5, "rev-vdW-DF2": 10.5, "RPBE": null, "ωB97M-V": 9.8}, "spread_in_decades": 0.7}, {"celsius": 250, "log10_per_second": {"r²SCAN+rVV10": 11.5, "HSE06-D3(BJ)": 11.6, "rev-vdW-DF2": 11.7, "RPBE": null, "ωB97M-V": 11.3}, "spread_in_decades": 0.4}, {"celsius": 600, "log10_per_second": {"r²SCAN+rVV10": 12.2, "HSE06-D3(BJ)": 12.3, "rev-vdW-DF2": 12.3, "RPBE": null, "ωB97M-V": 12.1}, "spread_in_decades": 0.2}]}, {"of": "Backwards from the path's end over the saddle.", "rates": [{"celsius": 25, "log10_per_second": {"r²SCAN+rVV10": 9.0, "HSE06-D3(BJ)": 9.0, "rev-vdW-DF2": 9.6, "RPBE": 8.8, "ωB97M-V": 7.9}, "spread_in_decades": 1.7}, {"celsius": 250, "log10_per_second": {"r²SCAN+rVV10": 10.5, "HSE06-D3(BJ)": 10.5, "rev-vdW-DF2": 10.9, "RPBE": 10.4, "ωB97M-V": 9.9}, "spread_in_decades": 1.0}, {"celsius": 600, "log10_per_second": {"r²SCAN+rVV10": 11.3, "HSE06-D3(BJ)": 11.3, "rev-vdW-DF2": 11.5, "RPBE": 11.3, "ωB97M-V": 11.0}, "spread_in_decades": 0.5}]}]}, "states": {"about": "All of these are r²SCAN+rVV10's, unless a key names another method. An atom's number is its place in the cell, and a bonded neighbour is any atom within about 1.3 times the sum of the covalent radii, which at a saddle can be a mere contact. Energies count from the surface before the step, with any arriving gas far away. An imaginary wavenumber is from DFT's curvature along a direction that the optimiser's model gave, so its size is a lower limit. Stiff vibrations are the harmonic ones above 1300 cm⁻¹, of the atoms around the reacting bonds alone. A slab's gap and edges are those of the whole thin slab at its k-points, surface states and underside included, so they aren't the material's own. Where a molecule has no bound empty level, its LUMO is a state of its box. The dipole is the whole cell's, and is positive where its positive end is on top.", "in_order": [{"state": "the surface before the step", "is": "a minimum", "lengths_Å": {"Zr81–O85": 1.95}, "stiff_vibrations_per_cm": [3714], "bonded_neighbours_Å": {"Zr81": "F111 1.91, F112 1.97, O78 1.95, O85 1.95, O57 2.38", "O85": "Si61 1.61, Zr81 1.95"}, "bader_charges_e": {"Zr81": 2.75, "O85": -1.49}, "gap_eV": {"r²SCAN+rVV10": 6.21, "HSE06-D3(BJ)": 7.51}, "band_edges_from_the_vacuum_eV": {"r²SCAN+rVV10": {"highest_filled": -8.29, "lowest_empty": -2.08}, "HSE06-D3(BJ)": {"highest_filled": -9.22, "lowest_empty": -1.7}}, "dipole_e_Å": -0.33, "angles_deg": {"Zr81–O85–Si61": 155}}, {"state": "the arriving gas", "is": "a molecule of HF", "lengths_Å": {"F114–H115": 0.92}, "stiff_vibrations_per_cm": [4095], "bonded_neighbours_Å": {"F114": "H115 0.92", "H115": "F114 0.92"}, "bader_charges_e": {"F114": -0.72, "H115": 0.72}, "homo_lumo_gap_eV": {"r²SCAN+rVV10": 9.73, "HSE06-D3(BJ)": 10.74}}, {"state": "the adsorbed complex", "is": "a minimum off the path, the lowest that was found with the gas whole, which may lie at another site", "lengths_Å": {"F114–H115": 1.0, "F114–Zr81": 2.26, "H115–O77": 1.44}, "stiff_vibrations_per_cm": [2646, 3669], "bonded_neighbours_Å": {"O77": "Si53 1.64, Si83 1.67", "Zr81": "F111 1.90, F112 2.02, F114 2.26, O78 1.96, O85 1.98, O57 2.44", "F114": "H115 1.00, Zr81 2.26", "H115": "F114 1.00"}, "bader_charges_e": {"O77": -1.65, "Zr81": 2.78, "F114": -0.76, "sum over the atoms from the gas": -0.03}, "gap_eV": {"r²SCAN+rVV10": 6.41, "HSE06-D3(BJ)": 7.69}, "dipole_e_Å": -0.53}, {"state": "the path's start", "is": "a minimum", "energy_eV": -0.57, "lengths_Å": {"Zr81–F114": 2.41, "O85–H115": 1.85, "F114–H115": 0.95, "Zr81–O85": 2.01}}, {"state": "the saddle", "is": "a saddle", "energy_eV": -0.5, "lengths_Å": {"Zr81–F114": 2.21, "O85–H115": 1.27, "F114–H115": 1.11, "Zr81–O85": 2.14}, "angles_deg": {"H115–F114–Zr81": 76, "O85–Zr81–F114": 62, "F114–H115–O85": 144, "Zr81–O85–H115": 77}, "imaginary_wavenumber_per_cm": 375, "stiff_vibrations_per_cm": [1803, 3718], "bonded_neighbours_Å": {"Zr81": "F111 1.91, F112 1.95, F114 2.21, O78 1.95, O85 2.14, O57 2.39", "O85": "Si61 1.62, Zr81 2.14", "F114": "H115 1.11, Zr81 2.21", "H115": "F114 1.11"}, "bader_charges_e": {"Zr81": 2.79, "O85": -1.51, "F114": -0.74, "H115": 0.69, "sum over the atoms from the gas": -0.06}, "gap_eV": {"r²SCAN+rVV10": 5.96, "HSE06-D3(BJ)": 7.29}, "dipole_e_Å": -0.38}, {"state": "the path's end", "is": "a minimum", "energy_eV": -0.8, "lengths_Å": {"Zr81–F114": 1.98, "O85–H115": 0.98, "F114–H115": 1.76, "Zr81–O85": 2.35}, "stiff_vibrations_per_cm": [3498, 3744], "bonded_neighbours_Å": {"Zr81": "F111 1.92, F112 1.95, F114 1.98, O78 2.00, O85 2.35, O57 2.40", "O85": "H115 0.98, Si61 1.66, Zr81 2.35", "F114": "Zr81 1.98", "H115": "O85 0.98"}, "bader_charges_e": {"Zr81": 2.8, "O85": -1.46, "H115": 0.65, "sum over the atoms from the gas": -0.08}, "gap_eV": {"r²SCAN+rVV10": 6.28, "HSE06-D3(BJ)": 7.61}, "dipole_e_Å": -0.42}]}, "structures": {"about": "Positions in Å of the reacting groups and the atoms that hold them, with the vacuum along +z. The minima and saddles are r²SCAN+rVV10's. The slab is periodic in its plane, so two bonded atoms may be printed a cell apart.", "the path's start": "O57 5.34 11.30 11.54; Si61 7.44 14.16 11.85; O78 3.51 13.20 12.47; Zr81 4.90 12.43 13.60; O85 6.48 13.51 12.96; F111 4.32 13.24 15.22; F112 4.59 10.54 14.02; F114 6.93 11.88 14.78; H115 7.36 12.52 14.25", "the saddle": "O57 5.35 11.27 11.60; Si61 7.46 14.16 11.84; O78 3.57 13.19 12.44; Zr81 4.84 12.35 13.66; O85 6.50 13.51 12.97; F111 4.12 13.20 15.21; F112 4.43 10.49 14.06; F114 6.80 12.02 14.64; H115 7.01 12.80 13.89", "the path's end": "O57 5.34 11.20 11.69; Si61 7.48 14.18 11.81; O78 3.67 13.19 12.40; Zr81 4.72 12.20 13.78; O85 6.49 13.52 12.97; F111 3.74 13.08 15.18; F112 4.14 10.36 14.06; F114 6.39 11.94 14.81; H115 7.03 13.15 13.70"}, "run_times": ["r²SCAN+rVV10 relaxation, with the learned potential PET-MAD choosing the steps, 14 runs (111 to 115 atoms): 32 to 327 s each on 16 vCPUs (AMD EPYC, Intel Xeon).", "r²SCAN+rVV10 single point, with a search for lower electronic states, 17 runs (111 to 115 atoms): 54 to 139 s each on 16 vCPUs (AMD EPYC, Intel Xeon).", "search for the lowest product with the learned potential PET-MAD and D3(BJ), 5 runs (113 to 115 atoms): 332 to 660 s each on 16 vCPUs (AMD EPYC, Intel Xeon).", "r²SCAN+rVV10 relaxation of a molecule in the DFT code, with the learned potential PET-MAD choosing the steps (2 atoms): 11 s on 8 vCPUs (AMD EPYC).", "r²SCAN+rVV10 single point of a molecule in the DFT code, with a search for lower electronic states (2 atoms): 17 s on 8 vCPUs (AMD EPYC).", "relaxations with the learned potential PET-MAD and D3(BJ) (113 atoms): 527 s on 8 vCPUs (AMD EPYC).", "search for the step's paths with the learned potential PET-MAD and D3(BJ) (115 atoms): 2,639 s on 16 vCPUs (AMD EPYC).", "starts for a second search with the learned potential PET-MAD and D3(BJ) (115 atoms): 311 s on 8 vCPUs (AMD EPYC).", "searches for saddles and their ends with a learned potential, and not DFT (115 atoms): 209 s on one shared H100.", "single points on a second search's paths with the learned potential PET-MAD and D3(BJ) (115 atoms): 185 s on 4 vCPUs (AMD EPYC).", "r²SCAN+rVV10 search for saddles and their ends in the DFT code, with the learned potential PET-MAD choosing the steps (115 atoms): 476 s on 16 vCPUs (AMD EPYC).", "first guesses at the step's saddles with the learned potential PET-MAD and D3(BJ) (115 atoms): 314 s on 16 vCPUs (AMD EPYC).", "relaxations with a learned potential, and not DFT (115 atoms): 47 s on one shared H100.", "checks of the proposed structures with the learned potential PET-MAD and D3(BJ) (115 atoms): 19 s on 8 vCPUs (AMD EPYC).", "rev-vdW-DF2 single point, with a search for lower electronic states, 2 runs (113 to 115 atoms): 36 to 38 s each on 16 vCPUs (AMD EPYC).", "RPBE single point, with a search for lower electronic states, 2 runs (113 to 115 atoms): 23 to 27 s each on 16 vCPUs (AMD EPYC).", "HSE06-D3(BJ) single point, with a search for lower electronic states, 2 runs (113 to 115 atoms): 13 to 14 s each on one H200.", "ωB97M-V single point, with a search for lower electronic states, 2 runs (113 to 115 atoms): 25 to 33 s each on one H200.", "rev-vdW-DF2 single point of a molecule in the DFT code, with a search for lower electronic states (2 atoms): 9 s on 8 vCPUs (AMD EPYC).", "RPBE single point of a molecule in the DFT code, with a search for lower electronic states (2 atoms): 6 s on 8 vCPUs (AMD EPYC).", "HSE06-D3(BJ) single point of a molecule in the DFT code, with a search for lower electronic states (2 atoms): 12 s on 8 vCPUs (AMD EPYC).", "ωB97M-V single point of a molecule in the DFT code, with a search for lower electronic states (2 atoms): 30 s on 8 vCPUs (AMD EPYC).", "rev-vdW-DF2 single points on 3 structures in the DFT code, with a search for lower electronic states (115 atoms): 96 s on 16 vCPUs (AMD EPYC).", "RPBE single points on 3 structures in the DFT code, with a search for lower electronic states (115 atoms): 64 s on 16 vCPUs (AMD EPYC).", "HSE06-D3(BJ) single points on 3 structures in the DFT code, with a search for lower electronic states (115 atoms): 36 s on one H200.", "ωB97M-V single points on 3 structures in the DFT code, with a search for lower electronic states (115 atoms): 85 s on one H200.", "r²SCAN+rVV10 force constants by finite differences in the DFT code, 4 runs (113 to 115 atoms): 315 to 493 s each on 16 vCPUs (AMD EPYC).", "r²SCAN+rVV10 force constants by finite differences in the DFT code (2 atoms): 25 s on 8 vCPUs (AMD EPYC)."]}